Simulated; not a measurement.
{"material": "amorphous SiO₂/largely crystalline HfO₂ with an oxide layer of 50% Nb and 50% Tb", "family": "dipole layers between amorphous silica and largely crystalline hafnia", "design": {"dopant": "Nb", "codopant": "Tb", "share": 50}, "added_cations_1e14_per_cm2": {"Nb": 3.63, "Tb": 3.63}, "method": "Learned potentials made this structure. NEP89 quenched the two films, and PET-MAD relaxed them, and then, with every mass set to 25 u, melted the middle of the stack at 5000 K, held it at 3200 K for 4.5 ps, cooled it to 1400 K in 9 ps and then to 100 K, and relaxed it. r²SCAN in our DFT code at 500 eV (PAW, Γ point, dipole correction) then relaxed it for up to 12 steps, towards 0.12 eV/Å. Atoms tagged 0 stayed where the potentials put them, and those tagged 2 moved as one body. The undoped stacks' and crystalline oxides' values were calculated beforehand in our DFT code, with the same PAW files. A threshold shift is the vacuum step of a blank, which is the same stack with a layer of HfO₂, less this stack's. The learned potential is poor for open 4f shells, so it melted Y in place of Tb, and only the DFT relaxation tells the two apart. There Tb is trivalent, with its 4f electrons held in the core, so their levels are left out of the gap.", "check_against_measurements": "This method missed its check: for six elements, differences between mean shifts were 0.32 V off, where 0.25 was allowed and predicting no change gives 0.44. That supports a large change's direction, and not its size. The other quantities are unchecked. No measured shift was compared for Nb. No measured shift was compared for Tb.", "limits": "There is no silicon channel, gate metal or fixed charge, and the layer was put at the interface by hand. The potentials have no explicit long-range electrostatics. PET-MAD's energies favour large dipoles more than r²SCAN's do, so it probably exaggerates differences between layers. The slab's free faces can set its gap. The melt's height is fixed by an assumed volume for each oxide, which the added thickness mostly repeats.", "note": "This is one small glass. Its step scatters from glass to glass by 0.6 to 1.2 V, depending on the layer, so only the mean of many is a prediction. A state's shares are as our DFT code divides it among the atoms, and another division would give other shares.", "caution": "Some of these results are doubtful; see the notes after them.", "zero_of_the_shifts": "The blank only adds HfO₂ to HfO₂, which should shift nothing, yet its vacuum step lies 0.26 ± 0.05 V from that of the stack with no layer, for an unknown cause. So the zero of these shifts is unsure by about that much, and those from the blank were mostly more negative than the measured ones. This layer's mean shift is negative from the blank and positive from the stack with no layer, so the calculation doesn't show which way it moves a threshold.", "threshold_shift_of_all_cells_V": {"mean": -0.138, "standard_error": 0.072, "cells": 128, "mean_from_the_stack_with_no_layer": 0.127}, "r2SCAN": {"vacuum_step_hafnia_less_silica_eV": -1.364, "slab_gap_eV": 3.796, "highest_filled_state_shares": {"O": 0.95, "Si": 0.0, "Hf": 0.04, "Nb": 0.0, "Tb": 0.0}, "lowest_empty_state_shares": {"O": 0.34, "Si": 0.0, "Hf": 0.16, "Nb": 0.49, "Tb": 0.02}, "threshold_shift_V": -0.254, "largest_force_left_eV_per_angstrom": 1.147, "dopants": {"Nb": {"effective_coordination_number": 4.39, "oxygen_bond_angstrom": 1.912, "share_of_its_oxygens_on_Si": 0.32, "share_of_its_oxygens_on_Hf": 0.47}, "Tb": {"effective_coordination_number": 5.38, "oxygen_bond_angstrom": 2.28, "share_of_its_oxygens_on_Si": 0.14, "share_of_its_oxygens_on_Hf": 0.67}}, "Si_O_Si_bridges": 44, "oxygens_on_one_Si": 9, "O_O_bonds": 0}, "structure_from_the_learned_potentials": {"cell_angstrom": [10.5, 10.5, 30.0], "elements": "O O O O O O Si Si O Si Si O Si Si O O O Si O O O O O Si O Si O O O O O O Si O O Si Si Si O Si O O O O Si O O O Si O O Si Si Si O Si O O O Si O Si O O O Si O O O Si O O O Hf O Hf O O Hf O O O O O Hf Hf O O O O O O Hf O Hf O O O O Hf O O O O O O Hf Hf Hf Hf O O Hf O O O Hf Hf O O O Hf O O O Hf Hf Hf O Hf O O O Hf Hf O O Hf O O O O O Hf O O O O O O O O Nb Tb O O Nb O O O Tb O Tb Nb Tb O O Nb", "tags": "010010110101110000001111100001100101110110010101000011100010001111111111211221122212122212112112111122211112121122222122212122222121121112112111111111111111111111111111", "positions_angstrom": [[6.141, 8.973, 7.611], [0.03, 3.455, 12.506], [9.391, 1.949, 9.371], [10.166, 5.298, 6.565], [0.917, 7.86, 10.254], [6.963, 2.756, 8.723], [8.346, 3.219, 9.504], [7.378, 9.961, 12.122], [1.742, 6.793, 5.793], [5.307, 9.104, 10.453], [8.683, 5.002, 7.171], [6.063, 10.342, 11.23], [8.854, 3.575, 12.565], [2.814, 0.904, 12.195], [5.403, 3.307, 6.766], [3.148, 7.397, 7.97], [1.824, 9.548, 8.294], [3.17, 6.574, 6.565], [3.683, 3.306, 8.743], [4.172, 9.455, 9.36], [3.052, 9.913, 12.78], [6.332, 2.318, 14.61], [8.938, 7.078, 10.602], [3.598, 2.904, 10.302], [6.48, 8.105, 9.906], [0.199, 6.823, 6.315], [8.494, 9.266, 6.887], [4.538, 7.1, 5.836], [6.724, 8.22, 5.316], [3.441, 1.33, 10.731], [2.085, 4.999, 12.974], [7.877, 6.436, 6.95], [0.592, 8.653, 8.881], [2.194, 3.536, 10.832], [10.077, 9.801, 9.364], [9.031, 0.399, 9.829], [10.444, 6.998, 11.234], [3.997, 8.603, 13.11], [7.638, 0.006, 9.125], [7.386, 7.281, 10.972], [0.044, 7.428, 12.795], [3.407, 5.007, 6.816], [8.854, 4.558, 8.744], [0.386, 5.461, 10.993], [5.357, 8.448, 6.254], [4.493, 4.62, 13.777], [4.016, 9.436, 6.596], [3.497, 2.071, 13.117], [8.147, 7.855, 6.105], [7.968, 3.675, 6.485], [6.979, 1.038, 6.778], [7.304, 10.127, 7.598], [3.582, 5.638, 12.883], [5.272, 5.184, 10.389], [8.397, 0.329, 19.108], [4.506, 4.257, 7.732], [0.11, 7.644, 7.717], [5.345, 5.358, 8.646], [7.476, 8.32, 12.261], [3.329, 9.028, 8.044], [9.567, 7.525, 5.337], [6.842, 2.643, 7.113], [8.208, 3.565, 11.076], [8.699, 2.079, 13.188], [4.036, 5.793, 11.292], [7.37, 1.074, 14.82], [5.018, 3.595, 10.789], [1.193, 1.058, 12.235], [6.628, 5.836, 11.021], [1.21, 4.35, 11.801], [7.248, 10.491, 13.628], [8.697, 0.131, 11.405], [10.341, 3.645, 24.683], [2.518, 7.948, 17.27], [6.253, 6.3, 15.947], [10.339, 10.336, 23.157], [5.09, 9.218, 22.87], [3.079, 7.499, 19.761], [4.903, 6.369, 20.543], [5.089, 6.496, 22.671], [5.09, 3.966, 22.861], [6.838, 3.646, 24.68], [3.488, 10.287, 21.014], [8.589, 9.221, 22.864], [5.164, 1.563, 20.628], [6.839, 5.084, 23.151], [10.342, 6.452, 24.622], [10.337, 1.202, 24.634], [6.938, 0.033, 21.089], [1.589, 9.216, 22.866], [0.189, 5.178, 21.095], [2.335, 9.87, 18.397], [1.589, 7.744, 24.254], [0.851, 7.214, 18.142], [0.038, 8.186, 14.645], [8.59, 3.971, 22.868], [8.888, 3.184, 19.068], [5.892, 8.163, 20.094], [5.087, 0.543, 18.977], [4.263, 9.307, 19.383], [5.097, 1.245, 22.673], [8.59, 6.498, 22.668], [3.336, 8.892, 24.684], [6.636, 5.354, 20.894], [3.365, 2.431, 20.69], [6.82, 2.664, 20.337], [7.195, 4.408, 19.12], [1.59, 2.497, 24.259], [7.909, 9.032, 20.038], [5.089, 7.745, 24.257], [3.45, 6.265, 16.811], [4.061, 3.721, 16.221], [10.342, 5.082, 23.151], [3.34, 6.449, 24.626], [1.594, 6.493, 22.668], [10.338, 8.893, 24.681], [3.339, 10.33, 23.156], [8.81, 0.187, 17.13], [6.839, 6.452, 24.625], [6.84, 8.894, 24.683], [8.591, 1.25, 22.673], [0.979, 6.701, 20.153], [1.591, 3.964, 22.864], [8.398, 5.744, 18.164], [3.341, 3.643, 24.681], [3.34, 5.082, 23.151], [8.589, 7.748, 24.253], [5.091, 2.498, 24.255], [3.342, 1.201, 24.626], [8.778, 1.633, 20.607], [1.586, 1.244, 22.676], [8.815, 1.46, 15.494], [4.961, 8.948, 14.323], [6.84, 10.336, 23.158], [1.849, 3.732, 20.537], [10.082, 10.473, 21.011], [3.255, 5.185, 21.033], [8.59, 2.498, 24.26], [0.236, 2.453, 20.537], [7.762, 8.663, 18.023], [6.844, 1.203, 24.633], [10.081, 9.99, 13.958], [10.112, 4.0, 16.577], [9.368, 7.406, 17.707], [3.893, 1.278, 15.608], [1.775, 8.469, 15.548], [5.224, 5.371, 18.779], [10.425, 1.362, 17.653], [4.645, 8.298, 11.667], [4.453, 8.643, 17.463], [1.922, 2.48, 18.535], [9.379, 6.834, 15.698], [0.083, 3.284, 18.145], [6.027, 8.593, 16.035], [6.952, 0.114, 16.136], [9.618, 7.797, 19.896], [4.991, 5.207, 16.849], [1.062, 1.705, 15.01], [6.643, 3.973, 17.206], [9.885, 9.173, 16.563], [1.562, 0.634, 20.246], [3.336, 7.147, 13.458], [2.144, 1.037, 16.848], [4.47, 2.701, 14.607], [8.2, 4.906, 15.726], [8.356, 4.676, 13.588], [1.17, 4.835, 18.956], [10.446, 1.274, 13.665]]}, "structure_after_r2SCAN": {"cell_angstrom": [10.5, 10.5, 30.0], "elements": "O O O O O O Si Si O Si Si O Si Si O O O Si O O O O O Si O Si O O O O O O Si O O Si Si Si O Si O O O O Si O O O Si O O Si Si Si O Si O O O Si O Si O O O Si O O O Si O O O Hf O Hf O O Hf O O O O O Hf Hf O O O O O O Hf O Hf O O O O Hf O O O O O O Hf Hf Hf Hf O O Hf O O O Hf Hf O O O Hf O O O Hf Hf Hf O Hf O O O Hf Hf O O Hf O O O O O Hf O O O O O O O O Nb Tb O O Nb O O O Tb O Tb Nb Tb O O Nb", "tags": "010010110101110000001111100001100101110110010101000011100010001111111111211221122212122212112112111122211112121122222122212122222121121112112111111111111111111111111111", "positions_angstrom": [[6.141, 8.973, 7.611], [-0.004, 3.485, 12.56], [9.391, 1.949, 9.371], [10.166, 5.298, 6.565], [0.932, 7.837, 10.228], [6.963, 2.756, 8.723], [8.349, 3.214, 9.488], [7.384, 9.998, 12.083], [1.742, 6.793, 5.793], [5.316, 9.098, 10.431], [8.683, 5.002, 7.171], [6.046, 10.346, 11.208], [8.799, 3.645, 12.534], [2.891, 0.98, 12.18], [5.403, 3.307, 6.766], [3.148, 7.397, 7.97], [1.824, 9.548, 8.294], [3.17, 6.574, 6.565], [3.683, 3.306, 8.743], [4.172, 9.455, 9.36], [3.003, 9.941, 12.614], [6.519, 2.641, 14.413], [8.936, 7.065, 10.542], [3.6, 2.938, 10.299], [6.499, 8.117, 9.878], [0.199, 6.823, 6.315], [8.494, 9.266, 6.887], [4.538, 7.1, 5.836], [6.724, 8.22, 5.316], [3.452, 1.365, 10.691], [2.135, 4.93, 13.025], [7.877, 6.436, 6.95], [0.592, 8.653, 8.881], [2.187, 3.566, 10.83], [10.077, 9.801, 9.364], [9.034, 0.403, 9.817], [10.429, 7.014, 11.204], [3.931, 8.647, 13.006], [7.638, 0.006, 9.125], [7.398, 7.298, 10.95], [-0.032, 7.526, 12.726], [3.407, 5.007, 6.816], [8.854, 4.558, 8.744], [0.396, 5.472, 11.059], [5.357, 8.448, 6.254], [4.518, 4.9, 13.971], [4.016, 9.436, 6.596], [3.72, 2.098, 13.065], [8.147, 7.855, 6.105], [7.968, 3.675, 6.485], [6.979, 1.038, 6.778], [7.304, 10.127, 7.598], [3.565, 5.718, 12.914], [5.274, 5.202, 10.396], [7.873, 0.836, 18.81], [4.506, 4.257, 7.732], [0.11, 7.644, 7.717], [5.345, 5.358, 8.646], [7.499, 8.354, 12.228], [3.329, 9.028, 8.044], [9.567, 7.525, 5.337], [6.842, 2.643, 7.113], [8.192, 3.568, 11.046], [8.619, 2.157, 13.198], [4.036, 5.776, 11.329], [7.624, 1.404, 14.494], [5.028, 3.613, 10.786], [1.322, 1.308, 12.376], [6.622, 5.863, 11.021], [1.222, 4.352, 11.84], [7.273, 10.571, 13.573], [8.696, 0.17, 11.382], [9.839, 4.205, 24.342], [2.278, 8.345, 17.073], [5.97, 6.726, 15.733], [9.837, 10.896, 22.816], [4.587, 9.778, 22.529], [2.842, 8.124, 19.51], [4.518, 6.883, 20.161], [4.587, 7.056, 22.33], [4.588, 4.526, 22.52], [6.335, 4.206, 24.339], [3.027, 10.93, 20.656], [8.087, 9.781, 22.524], [4.68, 2.139, 20.305], [6.337, 5.644, 22.81], [9.84, 7.012, 24.282], [9.835, 1.762, 24.293], [6.409, 0.548, 20.744], [1.086, 9.776, 22.525], [-0.286, 5.632, 20.774], [2.064, 10.27, 18.079], [1.086, 8.304, 23.914], [0.675, 7.532, 17.985], [-0.128, 8.391, 14.509], [8.088, 4.531, 22.528], [8.45, 3.635, 18.72], [5.557, 8.634, 19.834], [4.344, 1.273, 18.532], [3.975, 9.84, 19.142], [4.595, 1.805, 22.332], [8.087, 7.058, 22.327], [2.834, 9.452, 24.344], [6.207, 5.849, 20.6], [3.186, 3.302, 20.602], [6.374, 3.19, 20.038], [6.782, 4.912, 18.819], [1.087, 3.057, 23.918], [7.736, 9.574, 19.898], [4.586, 8.305, 23.916], [3.12, 6.541, 16.663], [3.821, 3.765, 16.056], [9.839, 5.642, 22.81], [2.838, 7.009, 24.286], [1.092, 7.053, 22.328], [9.835, 9.453, 24.341], [2.837, 10.89, 22.816], [8.739, 0.459, 17.0], [6.336, 7.012, 24.285], [6.338, 9.454, 24.342], [8.088, 1.81, 22.333], [0.785, 7.052, 19.99], [1.089, 4.524, 22.524], [8.056, 6.16, 17.918], [2.838, 4.203, 24.341], [2.838, 5.642, 22.811], [8.086, 8.308, 23.912], [4.589, 3.058, 23.915], [2.84, 1.761, 24.285], [8.22, 2.18, 20.255], [1.083, 1.804, 22.335], [9.036, 1.668, 15.372], [4.878, 9.08, 14.185], [6.337, 10.896, 22.817], [1.387, 4.086, 20.336], [9.43, 10.844, 20.661], [2.6, 5.865, 20.648], [8.088, 3.058, 23.919], [-0.284, 2.85, 20.278], [7.629, 9.076, 17.887], [6.342, 1.763, 24.293], [10.172, 10.252, 13.836], [9.785, 4.221, 16.331], [9.174, 7.76, 17.585], [4.26, 1.336, 15.501], [1.644, 8.541, 15.26], [4.877, 5.836, 18.411], [10.228, 1.603, 17.79], [4.648, 8.263, 11.616], [4.215, 9.08, 17.246], [1.642, 2.816, 18.6], [9.133, 7.147, 15.565], [-0.269, 3.582, 17.941], [5.943, 9.081, 15.947], [7.021, 0.551, 15.891], [9.445, 8.269, 19.7], [4.671, 5.56, 16.421], [1.274, 1.926, 15.142], [6.272, 4.371, 16.908], [9.802, 9.416, 16.432], [0.921, 0.916, 19.748], [3.224, 7.227, 13.379], [2.657, 1.7, 16.951], [4.653, 2.79, 14.54], [7.93, 5.285, 15.522], [8.323, 4.85, 13.43], [0.732, 5.103, 18.679], [10.61, 1.533, 13.837]]}, "notes_on_the_results": {"known_limit": "Where our DFT code holds a lanthanide's 4f shell in the core, it uses pslibrary's PAW files with an added f projector. That projector was set by agreement with VASP, so a repeat in VASP isn't wholly independent. "}, "run_times": ["melt and quench of 2 cells with the learned potential PET-MAD, 64 runs (168 atoms): 2,110 to 5,756 s each on 4 vCPUs (AMD EPYC, Intel Xeon).", "r²SCAN relaxation in our DFT code, 128 runs (168 atoms): 141 to 1,227 s each on 16 vCPUs (AMD EPYC, Intel Xeon).", "HSE06 single point in our DFT code, 4 runs (168 atoms): 643 to 1,823 s each on 16 vCPUs (AMD EPYC, Intel Xeon)."]}